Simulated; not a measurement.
{"formula": "Bi2O2(TeO3)", "space_group": "Aem2", "property": "point defect", "of": {"defect": "Cl on O's site", "site": ["O", "4c", 0.2095, 0.25, 0.3492]}, "method": {"name": "HSE06 supercell at one k-point, with the atoms held where r²SCAN+rVV10 left them after a search in PBEsol, and corrected for its size", "program": "VASP 6.6.1, with our DFT code for the band gap and the permittivities, and pydefect 0.10.1 for the correction", "known_error": "Twenty donors' levels were 0.13 eV from measured ones on average, but the eight deeper than 0.1 eV were 0.3 off and the worst 1.2."}, "notes": ["Only the nearest neighbours are listed, so longer bonds may be left out.", "In such a compound of Bi, HSE06's gap may be too wide as well as too narrow, and the levels' depths err with it.", "The remaining notes are on the crystal's structure and ground state.", "Without spin–orbit coupling, a wide gap in r²SCAN+rVV10 of an oxide of Bi is typically within about 10% of the measured edge of absorption."], "values": {"host_band_gap_eV": 3.14, "stable_charges": [1, -1], "transition_levels": [{"charges": "+1/-1", "above_valence_band_eV": 2.89, "below_conduction_band_eV": 0.25}]}, "structure": {"cell": {"a": 11.542, "b": 16.442, "c": 5.497}, "sites": [["Bi", "4c", 0.1208, 0.25, 0], ["Bi", "4c", 0.3763, 0.25, 0.4822], ["Bi", "8d", 0.1088, 0.085, 0.4682], ["Te", "8d", 0.3685, 0.0797, 0.9602], ["O", "4a", 0, 0, 0.2671], ["O", "4c", 0.2095, 0.25, 0.3492], ["O", "8d", 0.0186, 0.1606, 0.1884], ["O", "8d", 0.2349, 0.0454, 0.1216], ["O", "8d", 0.2965, 0.1593, 0.7682], ["O", "8d", 0.4336, 0.1449, 0.2061]], "relaxed_in": "r²SCAN+rVV10", "starting_structure": "a measured one from the Crystallography Open Database"}, "ground_state": {"method": "r²SCAN+rVV10", "program": "our DFT code", "energy_above_hull_meV_per_atom": 0, "magnetic_order": "none"}, "notes_on_the_results": {"notes": ["Charges from +1 to −1 were calculated, in a supercell of 96 atoms whose images lie 11.5 Å apart. There, at one mean-value k-point, away from Γ, VASP relaxed eleven defect structures with PBEsol, and then, with r²SCAN+rVV10, the best at each charge that the defect held. A relaxation stops, often at its first step in the second functional, once it is predicted to gain under 4 meV more in the first or 8 meV in the second, and that gain is counted. One that runs out of steps may have up to 50 meV left. The size correction (after Kumagai and Oba) uses a static permittivity of 17 to 51 by axis. Of three sites it is on the one that is lowest at a charge of +1, by 0.56 and 0.77 eV in PBEsol. Its other charges were started only there, and on another site its levels may differ. Of the six sites that O has, only three were calculated.", "VASP then ran HSE06 on two of the defect's structures and on the perfect cell, with the atoms held. Those are the states that were stable in r²SCAN or might become so, and the hybrid hasn't tested any other charge. The valence-band top is the perfect cell's highest level, moved by r²SCAN's step from its k-point to the true top, and the gap of 3.1 eV is HSE06's by our DFT code. These values leave out spin–orbit coupling, which narrows the ground state's gap by 0.07 eV.", "As the Fermi level rises through the gap, the defect's charge goes from +1 to −1. (+1/−1) lies 2.89 eV above the valence-band top and 0.25 eV below the conduction-band bottom. It takes more than one electron at once (negative U), and there the charge 0 lies 0.24 eV higher by a hydrogen-like estimate.", "Counting from the valence-band top, the study from r²SCAN+rVV10's energies, in the same gap, has (+1/−1) at 2.75 eV.", "At a charge of +1, it has 4 Bi at 2.56 to 3.04 Å and 4 O at 2.88 Å, where O had 4 Bi at 2.06 to 3.02 Å and 4 O at 2.79 to 2.92 Å. At a charge of −1, it has 4 Bi at 2.64 to 3.05 Å and 4 O at 2.85 to 2.94 Å, where O had 4 Bi at 2.06 to 3.02 Å and 4 O at 2.79 to 2.92 Å, and one O atom has moved 1.0 Å off its site.", "At a charge of −1 the extra electrons spread widely from each of the search's usual starting structures that settled in PBEsol, whose conduction band lies too low. So four distorted starting structures were relaxed again at a k-point where that band lies 0.34 eV higher. The lowest structure that kept those electrons localised was relaxed in r²SCAN+rVV10 at the usual k-point, and kept them there too."]}, "run_times": {"this_property": ["Our DFT code, r²SCAN single point (32 atoms, 24 k-points): 40 s on 4 vCPUs (Intel Xeon 6975P-C).", "Our DFT code, r²SCAN single point (32 atoms, 96 k-points): 19 s on 16 vCPUs (AMD EPYC).", "Our DFT code, r²SCAN single point with band energies, 3 runs (32 atoms): from 35 s (48 k-points, bands at 4 k-points) to 1.9 min (24 k-points, bands at 28 k-points) on 4 vCPUs, summing to 3.4 min.", "Our DFT code, HSE06 single point with band energies (32 atoms, 24 k-points, bands at 1 k-point): 2.4 min on 32 vCPUs (AMD EPYC).", "Our DFT code, r²SCAN DFPT Γ-point phonons, permittivity and Born charges with their ground state (32 atoms, 45 k-points, further k-points of its own for the field's response): 11 s on one H100 GPU.", "Our DFT code, r²SCAN DFPT Γ-point phonons with their ground state (32 atoms, 120 k-points): 6.2 min on 16 vCPUs (AMD EPYC).", "pydefect, finite-size charge corrections, 14 runs: 2 to 4 s each on 4 vCPUs, summing to 37 s.", "Its runs, timed or not, include those on the perfect crystal, and the semilocal search for the defect's structures."]}}